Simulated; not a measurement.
{"formula": "TiSnO4", "space_group": "I4_1md", "property": "spin–orbit splittings at the band edges", "method": {"name": "r²SCAN with spin–orbit coupling", "program": "dft", "known_error": "In our tests on 11 semiconductors with no atom heavier than tellurium, r²SCAN's split-off energies were typically 5% under the measured ones (in Carrier and Wei, arXiv:cond-mat/0403409), while its gaps are usually too narrow, and its spin splittings have had only one test against measurement (Sakano et al., arXiv:1205.3005)."}, "notes": ["The bands, and so the gap, were made self-consistent with spin–orbit coupling, with no atom moved.", "The remaining notes are on the crystal's structure and ground state.", "The gap in r²SCAN is typically 20 to 30% too narrow, by our tests."], "structure": {"cell": {"a": 6.618, "c": 6.177}, "sites": [["Ti", "4a", 0, 0, 0], ["Sn", "4a", 0, 0, 0.4978], ["O", "8b", 0, 0.1932, 0.7589], ["O", "8b", 0, 0.1965, 0.2363]], "relaxed_in": "r²SCAN", "starting_structure": "a calculated one from the Alexandria database"}, "values": {"r²SCAN_gap_without_the_coupling_eV": 2.2, "r²SCAN_gap_with_the_coupling_eV": 2.2, "valence_top_at": "Γ", "conduction_bottom_at": "Γ", "valence_spin_splitting_meV": 0, "valence_spin_splitting_coefficient_α_eV_Å": "under 0.05", "conduction_spin_splitting_meV": 0, "conduction_spin_splitting_coefficient_α_eV_Å": "under 0.05"}, "ground_state": {"method": "r²SCAN", "program": "dft", "energy_above_hull_meV_per_atom": 49, "magnetic_order": "none"}, "notes_on_the_results": {"notes": ["Without the coupling, neither edge is a threefold level that lies clear of the other bands, so no split-off energy is given.", "Spins at the valence edge: the band's two branches lie within 1 meV of each other. Near Γ they have no splitting that is linear in k, or one with a coefficient under 0.05 eV Å.", "Spins at the conduction edge: the band's two branches lie within 1 meV of each other. Near Γ they have no splitting that is linear in k, or one with a coefficient under 0.05 eV Å.", "The remaining notes are on the crystal's structure and ground state.", "Another structure of this formula, one from the Materials Project in space group Cmmm, lies 24 meV per atom below the crystal."]}, "run_times": {"this_property": ["r²SCAN+SOC single point with band energies (12 atoms, 4×4×4 k-mesh, with a search for the band edges over many further k-points): 11 s on 16 vCPUs (AMD EPYC)."]}}